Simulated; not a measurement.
{"formula": "MgTe", "space_group": "P6_3/mmc", "property": "orbital make-up of the electronic states", "method": {"name": "r²SCAN+rVV10, with Löwdin's projections of the states", "program": "our DFT code", "known_error": "In our tests on 61 crystals, our DFT code and VASP agreed within 0.05 eV on a centre and 1 point on a share nine times in ten, but another choice of orbitals often changes a share by 10 to 60% of itself, and typically moves a centre by 0.1 eV, or by 0.3 for an early metal's d and 0.7 for a metal's p."}, "notes": ["Our DFT code projects the states on free atoms' orbitals, made orthogonal by Löwdin's method, and our own script averages over energy, so counts and shares are approximate.", "A shell's centre is the mean energy of the middle 80% of its filled states, over all its element's atoms, and its marks are the means around their 10% and 90% points. Its count includes its share of the bonds, so a formally empty shell has one too.", "Energies are from the valence-band top, and states are counted down to −17 eV. A shell may have gaps between its marks, so its centre is a mean and needn't be a level. Weight in a distant band can pull a mark far out, and the centre too.", "The shares of the highest filled and the lowest empty state are means over any states that are degenerate with them. Those within 0.3 eV can differ, since a flatter band nearby can outweigh that state.", "These states are calculated without spin–orbit coupling, which would split Te 5p.", "The remaining notes are on the crystal's structure and ground state.", "The gap in r²SCAN+rVV10 is typically 20 to 30% too narrow, by our tests.", "With spin–orbit coupling a gap in r²SCAN+rVV10 is usually too narrow, so it needn't be nearer the real one than the gap without."], "caution": "Some of these results are doubtful; see the notes after them.", "values": {"filled_shells": {"Te 5s": {"electrons_per_atom": 1.9, "centre_eV": -10.64, "lower_mark_eV": -11.3, "upper_mark_eV": -9.0}, "Te 5p": {"electrons_per_atom": 5.3, "centre_eV": -2.19, "lower_mark_eV": -4.2, "upper_mark_eV": -0.7}}, "shares_within_0.3_eV_of_the_valence_band_top_percent": {"Te 5p": 97, "the rest": 3}, "shares_within_0.3_eV_of_the_conduction_band_bottom_percent": {"Te 5p": 3, "the rest": 97}, "shares_of_the_highest_filled_state_percent": {"Te 5p": 98, "the rest": 2}, "shares_of_the_lowest_empty_state_percent": {"the rest": 100}}, "structure": {"cell": {"a": 4.192, "c": 6.837}, "sites": [["Mg", "2a", 0, 0, 0], ["Te", "2c", "1/3", "2/3", 0.25]], "relaxed_in": "r²SCAN+rVV10", "starting_structure": "a calculated one from the Open Quantum Materials Database"}, "ground_state": {"method": "r²SCAN+rVV10", "program": "our DFT code", "energy_above_hull_meV_per_atom": 23, "magnetic_order": "none"}, "notes_on_the_results": {"notes": ["The rest of the states lies in shells that aren't named, such as most elements' outer s, or in no orbital, as between the atoms. At the conduction-band bottom it is so large that the named shells are a poor description. Most metals' empty p shells aren't projected on, so their neighbours' counts and shares take in part of that weight.", "The remaining notes are on the crystal's structure and ground state.", "The crystal lies 23 meV per atom above another structure of this formula, a measured one (COD 1538744) in space group P6_3mc."]}, "run_times": {"this_property": ["Our DFT code, r²SCAN+rVV10 single point with density of states (4 atoms, 196 k-points, 1,800-point k-mesh for the density of states): 8 s on 4 vCPUs (AMD EPYC)."]}}